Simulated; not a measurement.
{"formula": "La4CoCu", "space_group": "P2_1/m", "property": "optical response and colour of a metal", "method": {"name": "r²SCAN", "program": "dft", "known_error": "In our tests on 21 metals, its reflectance near 633 nm missed the measured one by 4 percentage points in the median, but by 19 to 28 in copper, TiN and AuAl₂, and in an earlier test by 38 in VN."}, "notes": ["The spectrum is that of independent particles, without local fields or spin–orbit coupling. The free electrons' damping isn't calculated, but taken as 0.1 eV. The transitions between bands are smeared by 0.1 eV, and their lifetimes, which would smooth peaks and dips, are left out.", "A reflectance is a flat surface's at normal incidence, and the colour is that of its mirror reflection in daylight. They and ε are means over polarisations. The film is free-standing and has that mean ε, and the sunlight is AM1.5G. The sphere is far smaller than the wavelength, and a value for a range is a mean over photon energy.", "r²SCAN misplaces the f levels of La, so the transitions from or to them are unreliable.", "The lowest plasmon is taken as the first energy at which ε₁ rises through zero with an ε₂ under 2, or under 5 if that zero is sharp. The strongest peak of energy loss can lie far higher. Over 8 eV ε₁ often grazes zero, so the plasmon can be many eV wide, and another zero could have counted. Its energy hasn't been tested against measurement.", "The remaining notes are on the crystal's structure and ground state.", "r²SCAN puts the magnetic metals Cr, Fe and Co too low in energy beside many of their compounds, so one that has been made can seem unstable, most of all where that element is among its competing phases."], "structure": {"cell": {"a": 6.488, "b": 7.205, "c": 7.819, "beta": 109.78}, "sites": [["La", "2e", 0.0572, 0.25, 0.4045], ["La", "2e", 0.0445, 0.25, 0.8631], ["La", "4f", 0.4812, 0.0111, 0.2614], ["Co", "2e", 0.7482, 0.25, 0.5709], ["Cu", "2e", 0.7054, 0.25, 0.0549]], "relaxed_in": "r²SCAN", "starting_structure": "a calculated one from the Alexandria database"}, "values": {"unscreened_plasma_energy_of_free_electrons_eV": 2.68, "least_unscreened_plasma_energy_over_polarisations_eV": 2.35, "polarisation_of_plasmon_and_onset": "in the direction in which the crystal conducts best", "lowest_plasmon_eV": 10.67, "interband_onset_eV": null, "reflectance_percent": {"450 nm": 58, "550 nm": 62, "633 nm": 61, "650 nm": 62}, "permittivity_at_633_nm": {"ε1": -7.2, "ε2": 20}, "interband_ε2": {"0.5 eV": 95, "0.75 eV": 59, "1 eV": 47, "1.25 eV": 36, "1.5 eV": 28, "2 eV": 20, "3 eV": 10, "5 eV": 4.8}, "plasmonic_quality_−ε1/ε2_at_633_nm": 0.35, "colour_CIELAB": {"L*": 83, "a*": -1, "b*": 3, "C*": 3}, "sunlight_absorbed_by_an_opaque_piece_percent": 35, "daylight_through_a_10_nm_film_percent": 23, "width_of_hyperbolic_range_eV": 0.0, "absorption_of_a_small_sphere_in_water_um2_per_um3": {"400 to 700 nm": 18, "700 to 1350 nm": 4.5}, "mean_interband_ε2_from_800_to_2500_nm": 49}, "ground_state": {"method": "r²SCAN", "program": "dft", "energy_above_hull_meV_per_atom": 63, "magnetic_order": "none"}, "notes_on_the_results": {"notes": ["The free electrons' plasma energy is 2.68 eV (3.1 at 48° from c, 2.5 at 28° from a and 2.3 along b). The plasmon is given for light polarised in the direction in which the crystal conducts best. With the transitions between bands, the lowest plasmon lies at 10.67 eV, where that polarisation's ε₁ rises through zero and ε₂, with the free electrons' part, is 0.67.", "For light polarised in the direction in which the crystal conducts best, the ε₂ of the transitions between bands is already over 1 at 0.3 eV, the lowest energy that is looked at, so no onset is given. A clear window, in which it stays under 1 just above the plasmon, is looked for only where the plasmon lies under 5 eV.", "At 633 nm, depending on the polarisation, the reflectance runs from 59 to 65%, a contrast of 6 points.", "The absorption of a small sphere of it in water has no strong, clear peak between 0.5 and 5 eV, but rises to 108 μm² per μm³ by 5 eV. The sphere's plasmon needs ε₁ near −3.5 and a small ε₂."]}, "run_times": {"this_property": ["r²SCAN single point with independent-particle optics (12 atoms, 180 k-points, 90-point k-mesh for the optics, 282 bands, k·p interpolation between the k-points): 1.7 min on 16 vCPUs (AMD EPYC)."]}}